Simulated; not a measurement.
{"formula": "TbYH2I4", "space_group": "P-6m2", "property": "band gap", "method": {"name": "HSE06, without phonons or spin–orbit coupling, but for the values that name the coupling", "program": "our DFT code", "known_error": "In our tests on six semiconductors with 4f electrons in the core, HSE06's gap was narrower than the measured one, mostly an edge of absorption, by 0.35 eV on average and by up to 0.6."}, "notes": ["HSE06's band edges were sought on its k-mesh, at points where the ground state's bands lie at or near their edges, and where its own levels pointed to a narrower gap. So a place that symmetry doesn't fix is usually taken from those bands, and is only rough.", "Real 4f levels can lie within the gap, and absorb light below it.", "Coordinates of k are in the reciprocal axes of the conventional cell.", "The remaining notes are on the crystal's structure and ground state.", "Tb is calculated as trivalent, with its 4f electrons held in the core, so their moment and levels are left out. Its PAW file is pslibrary's, regenerated with an added f projector that was set by agreement with VASP.", "The ground state's values with spin–orbit coupling are our DFT code's without it, plus the changes that VASP finds in r²SCAN, since our DFT code can't add it with our PAW files that hold 4f electrons in the core."], "caution": "The crystal's structure or ground state is in some doubt; see the notes after the results.", "values": {"band_gap_eV": 3.62, "gap_type": "indirect", "valence_top_at": "near k = (0.03, 0.01, 0)", "conduction_bottom_at": "near k = (0.2, 0, 0)", "least_direct_gap_eV": 3.93, "least_direct_gap_at": "near k = (0.12, 0, 0)", "band_gap_with_spin_orbit_eV": 3.47, "least_direct_gap_with_spin_orbit_eV": 3.8}, "structure": {"cell": {"a": 3.987, "c": 15.448}, "sites": [["Tb", "1a", 0, 0, 0], ["Y", "1b", 0, 0, 0.5], ["H", "1c", "1/3", "2/3", 0], ["H", "1f", "2/3", "1/3", 0.5], ["I", "2h", "1/3", "2/3", 0.3633], ["I", "2i", "2/3", "1/3", 0.1368]], "relaxed_in": "r²SCAN+rVV10", "starting_structure": "a calculated one from the Open Quantum Materials Database"}, "ground_state": {"method": "r²SCAN+rVV10", "program": "our DFT code", "energy_above_hull_meV_per_atom": 0, "band_gap_eV": 3.16, "band_gap_with_spin_orbit_eV": 3.01, "magnetic_order_without_4f_moments": "none"}, "notes_on_the_results": {"notes": ["At their nearest, the two edges' k-points lie 0.30 Å⁻¹ apart.", "The gap with spin–orbit coupling is HSE06's, less the 0.15 eV that the coupling takes from the gap in VASP's r²SCAN on this structure. That is only an estimate, and may be too wide, since VASP's band edges weren't searched for. The least direct gap with it is estimated in the same way. The coupling can't be added in our DFT code, since our PAW files with 4f electrons in the core are only scalar-relativistic.", "The remaining notes are on the crystal's structure and ground state.", "The ground state's band edges weren't searched for again with spin–orbit coupling, so its gap with that may be too wide."]}, "run_times": {"this_property": ["Our DFT code, HSE06 single point with band energies (8 atoms, 50 k-points, bands at 2 k-points): 37 s on 16 vCPUs (Intel Xeon)."]}}